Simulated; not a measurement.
{"formula": "Ti3InC", "space_group": "Pm-3m", "property": "plasma frequency and Fermi velocity", "method": {"name": "r²SCAN", "program": "The DFT code and BoltzTraP2 26.3.1", "known_error": "In our tests on 28 metals, its plasma frequencies missed the measured ones by 13% in the median and were mostly too high, most of all in the magnets Fe and FeSn, at 1.7 and 2.6 times the measured."}, "notes": ["BoltzTraP2 interpolated the bands from 110 irreducible k-points. The sums over the Fermi surface are at 300 K, without spin–orbit coupling. The plasma frequency is Drude's, unscreened. All electrons are taken to have one mean free path λ, which isn't calculated. Correlations that make electrons heavier are left out."], "values": {"plasma_frequency_eV": 2.87, "rms_fermi_velocity_1e5_m_per_s": 2.77, "resistivity_times_mean_free_path_1e-16_ohm_m2": 16.6}, "structure": {"cell": {"a": 4.232}, "sites": [["Ti", "3c", 0, 0.5, 0.5], ["In", "1a", 0, 0, 0], ["C", "1b", 0.5, 0.5, 0.5]], "relaxed_in": "r²SCAN", "starting_structure": "a calculated one from the Materials Project"}, "ground_state": {"method": "r²SCAN", "program": "dft", "energy_above_hull_meV_per_atom": 0, "magnetic_order": "none"}, "run_times": {"this_property": ["r²SCAN single point with band energies, 3 runs (5 atoms, 9×9×9 k-mesh): from 5 s (bands at 56 k-points) to 7 s (bands at 320 k-points) on 4 vCPUs, summing to 19 s.", "BoltzTraP2, band interpolation and Boltzmann transport, 2 runs (5 atoms, 6 bands): 3 s (56 irreducible k-points) and 4 s (110 irreducible k-points) on 4 vCPUs (Intel Xeon).", "Together these used 1.7 vCPU-minutes."]}}